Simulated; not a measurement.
{"material": "amorphous SiO₂/largely crystalline HfO₂ with an oxide layer of 50% Dy and 50% Nb", "family": "dipole layers between amorphous silica and largely crystalline hafnia", "design": {"dopant": "Dy", "codopant": "Nb", "share": 50}, "added_cations_1e14_per_cm2": {"Dy": 3.63, "Nb": 3.63}, "method": "Learned potentials made this structure. NEP89 quenched the two films, and PET-MAD relaxed them, and then, with every mass set to 25 u, melted the middle of the stack at 5000 K, held it at 3200 K for 4.5 ps, cooled it to 1400 K in 9 ps and then to 100 K, and relaxed it. r²SCAN in our DFT code at 500 eV (PAW, Γ point, dipole correction) then relaxed it for up to 12 steps, towards 0.12 eV/Å. Atoms tagged 0 stayed where the potentials put them, and those tagged 2 moved as one body. The undoped stacks' and crystalline oxides' values were calculated beforehand in our DFT code, with the same PAW files. A threshold shift is the vacuum step of a blank, which is the same stack with a layer of HfO₂, less this stack's. The learned potential is poor for open 4f shells, so it melted Y in place of Dy, and only the DFT relaxation tells the two apart. There Dy is trivalent, with its 4f electrons held in the core, so their levels are left out of the gap.", "check_against_measurements": "This method missed its check: for six elements, differences between mean shifts were 0.32 V off, where 0.25 was allowed and predicting no change gives 0.44. That supports a large change's direction, and not its size. The other quantities are unchecked. Measured with Dy alone, in other stacks: about −0.25 V from a 1 nm cap, of which an unknown share reached the interface (Van Elshocht et al., Journal of Vacuum Science and Technology B 27, 209, 2009). No measured shift was compared for Nb.", "limits": "There is no silicon channel, gate metal or fixed charge, and the layer was put at the interface by hand. The potentials have no explicit long-range electrostatics. PET-MAD's energies favour large dipoles more than r²SCAN's do, so it probably exaggerates differences between layers. The slab's free faces can set its gap. The melt's height is fixed by an assumed volume for each oxide, which the added thickness mostly repeats.", "note": "This is one small glass. Its step scatters from glass to glass by 0.6 to 1.2 V, depending on the layer, so only the mean of many is a prediction. A state's shares are as our DFT code divides it among the atoms, and another division would give other shares.", "caution": "Some of these results are doubtful; see the notes after them.", "zero_of_the_shifts": "The blank only adds HfO₂ to HfO₂, which should shift nothing, yet its vacuum step lies 0.26 ± 0.05 V from that of the stack with no layer, for an unknown cause. So the zero of these shifts is unsure by about that much, and those from the blank were mostly more negative than the measured ones.", "threshold_shift_of_all_cells_V": {"mean": -0.308, "standard_error": 0.074, "cells": 126, "mean_from_the_stack_with_no_layer": -0.041}, "r2SCAN": {"vacuum_step_hafnia_less_silica_eV": -1.018, "slab_gap_eV": 3.899, "highest_filled_state_shares": {"O": 0.94, "Si": 0.0, "Hf": 0.05, "Dy": 0.0, "Nb": 0.0}, "lowest_empty_state_shares": {"O": 0.32, "Si": 0.01, "Hf": 0.07, "Dy": 0.01, "Nb": 0.59}, "threshold_shift_V": 0.284, "largest_force_left_eV_per_angstrom": 0.079, "dopants": {"Dy": {"effective_coordination_number": 5.0, "oxygen_bond_angstrom": 2.255, "share_of_its_oxygens_on_Si": 0.36, "share_of_its_oxygens_on_Hf": 0.55}, "Nb": {"effective_coordination_number": 4.31, "oxygen_bond_angstrom": 1.903, "share_of_its_oxygens_on_Si": 0.28, "share_of_its_oxygens_on_Hf": 0.44}}, "Si_O_Si_bridges": 42, "oxygens_on_one_Si": 12, "O_O_bonds": 0}, "structure_from_the_learned_potentials": {"cell_angstrom": [10.5, 10.5, 30.0], "elements": "O O Si O O O O O O O Si O O O Si Si O O Si Si O O Si Si O O Si O Si Si O Si Si Si Si Si O Si Si O Si O Si O O O O O Si O O O O O O Si O O O O O O O Si O O Si O O O O O O Hf Hf Hf O O O Hf O O O O O Hf O O O Hf Hf Hf O O O Hf O O O O O Hf O O O O O O O Hf O O O O Hf O Hf O O Hf Hf O O O Hf O O O O O Hf O Hf Hf Hf Hf O Hf O O O Hf O Hf O O Dy Nb O O O O Nb O O O Nb Dy O O O O Nb O Dy Dy O O", "tags": "101000101101001011110110100000111000111111111010111100001000001000010111221122212111221111121222212112122121221211111212211122222221111211122221111111111111111111111111", "positions_angstrom": [[8.704, 8.797, 10.272], [10.096, 2.97, 6.292], [1.525, 9.805, 11.361], [10.276, 7.886, 8.415], [8.275, 9.634, 7.772], [0.673, 5.413, 7.534], [8.088, 4.395, 10.733], [6.567, 9.819, 5.627], [1.026, 6.328, 10.016], [3.113, 9.63, 11.609], [7.968, 6.648, 6.641], [6.222, 5.743, 13.147], [10.433, 0.871, 7.836], [6.603, 4.826, 8.633], [6.453, 7.058, 12.265], [10.237, 1.318, 6.282], [7.498, 6.385, 15.486], [2.362, 2.783, 15.833], [7.003, 1.421, 11.368], [1.441, 6.857, 11.504], [8.426, 7.992, 5.785], [5.381, 1.775, 11.203], [8.512, 7.41, 16.284], [3.906, 7.888, 8.191], [3.054, 6.979, 11.488], [9.047, 0.356, 5.657], [1.273, 0.52, 8.667], [5.052, 3.951, 6.811], [8.095, 9.594, 6.159], [8.754, 8.41, 8.724], [5.297, 4.195, 10.8], [3.967, 8.299, 11.249], [4.412, 2.821, 10.428], [2.573, 0.771, 6.128], [4.541, 2.48, 7.262], [5.128, 10.182, 6.292], [0.865, 8.38, 11.844], [1.434, 2.218, 10.954], [8.243, 9.329, 11.76], [9.256, 10.234, 12.605], [6.665, 5.01, 10.22], [7.75, 7.992, 12.567], [2.811, 6.042, 16.736], [2.934, 2.91, 11.161], [1.064, 5.791, 12.666], [2.347, 10.496, 7.563], [7.42, 2.239, 12.699], [4.578, 6.407, 8.042], [9.081, 3.221, 10.16], [10.464, 2.982, 11.063], [6.56, 6.522, 10.706], [8.081, 1.914, 10.193], [7.896, 7.128, 8.21], [5.435, 1.147, 6.974], [3.135, 2.264, 6.466], [9.962, 4.317, 7.254], [6.975, 10.318, 11.416], [4.354, 2.448, 8.869], [2.32, 7.533, 7.952], [6.473, 6.124, 6.284], [8.878, 5.3, 6.531], [1.109, 0.936, 5.447], [4.258, 8.433, 9.661], [0.96, 6.769, 8.427], [9.624, 3.639, 8.701], [4.681, 8.892, 7.177], [5.628, 5.337, 7.434], [1.645, 1.89, 9.388], [3.78, 10.468, 5.368], [1.218, 0.857, 11.861], [10.301, 3.611, 16.934], [1.138, 9.871, 9.778], [5.798, 5.696, 22.621], [7.053, 2.194, 24.203], [0.915, 5.525, 20.54], [5.808, 2.297, 20.447], [8.522, 5.698, 22.808], [5.799, 2.195, 22.621], [5.761, 0.445, 24.578], [6.362, 9.58, 17.212], [5.76, 7.451, 24.577], [1.959, 0.516, 20.671], [2.002, 7.313, 20.497], [7.26, 7.174, 20.614], [0.506, 3.947, 24.569], [9.638, 7.446, 23.096], [9.909, 3.944, 20.946], [7.928, 8.932, 16.229], [7.995, 6.675, 17.766], [3.337, 0.534, 19.096], [8.684, 0.39, 19.312], [7.056, 9.193, 24.203], [4.823, 1.893, 18.782], [3.274, 2.197, 22.817], [5.802, 9.191, 22.619], [9.636, 3.946, 23.095], [0.507, 0.446, 24.57], [10.063, 9.243, 18.887], [8.523, 9.195, 22.809], [7.074, 3.922, 20.006], [7.451, 0.945, 17.789], [4.386, 7.449, 23.107], [4.658, 7.537, 20.868], [8.203, 7.444, 24.626], [2.948, 3.946, 24.629], [2.212, 9.202, 18.91], [5.76, 3.949, 24.578], [10.048, 5.886, 19.103], [8.201, 3.946, 24.621], [1.798, 9.195, 24.203], [9.997, 7.614, 21.039], [0.506, 7.446, 24.57], [1.803, 1.944, 18.637], [3.283, 0.639, 14.056], [5.955, 5.561, 20.508], [1.919, 3.876, 20.498], [0.739, 2.282, 20.495], [0.549, 5.69, 22.613], [2.89, 0.319, 16.962], [1.8, 5.694, 24.201], [7.055, 5.696, 24.202], [0.202, 0.679, 16.135], [4.627, 0.378, 20.935], [7.146, 0.654, 20.572], [9.637, 0.447, 23.097], [3.271, 9.199, 22.817], [2.947, 0.447, 24.632], [3.272, 5.698, 22.815], [0.546, 2.194, 22.615], [8.203, 0.445, 24.624], [4.387, 0.447, 23.108], [9.924, 0.338, 20.981], [8.813, 7.535, 19.42], [0.902, 9.22, 20.551], [5.976, 9.235, 20.533], [4.388, 3.949, 23.106], [5.588, 7.805, 16.727], [3.454, 7.498, 19.064], [10.101, 7.584, 16.281], [0.548, 9.192, 22.615], [8.519, 2.195, 22.809], [1.8, 2.196, 24.201], [2.946, 7.446, 24.63], [6.69, 2.291, 16.455], [6.912, 4.165, 17.229], [9.74, 2.08, 19.0], [9.428, 1.56, 13.769], [3.749, 1.348, 15.54], [2.59, 5.745, 18.339], [3.4, 4.159, 13.48], [5.143, 2.788, 15.187], [5.497, 0.482, 16.115], [0.939, 2.215, 16.941], [5.226, 8.131, 12.215], [0.562, 3.111, 13.793], [2.778, 7.677, 16.867], [6.063, 6.006, 16.809], [8.861, 4.135, 18.57], [4.721, 3.968, 21.022], [4.812, 9.335, 18.823], [4.314, 5.501, 16.249], [5.291, 6.158, 18.712], [1.72, 4.521, 13.987], [1.762, 5.505, 15.63], [5.612, 3.746, 13.263], [1.051, 9.128, 16.908], [8.131, 2.241, 15.278], [7.447, 9.139, 19.032]]}, "structure_after_r2SCAN": {"cell_angstrom": [10.5, 10.5, 30.0], "elements": "O O Si O O O O O O O Si O O O Si Si O O Si Si O O Si Si O O Si O Si Si O Si Si Si Si Si O Si Si O Si O Si O O O O O Si O O O O O O Si O O O O O O O Si O O Si O O O O O O Hf Hf Hf O O O Hf O O O O O Hf O O O Hf Hf Hf O O O Hf O O O O O Hf O O O O O O O Hf O O O O Hf O Hf O O Hf Hf O O O Hf O O O O O Hf O Hf Hf Hf Hf O Hf O O O Hf O Hf O O Dy Nb O O O O Nb O O O Nb Dy O O O O Nb O Dy Dy O O", "tags": "101000101101001011110110100000111000111111111010111100001000001000010111221122212111221111121222212112122121221211111212211122222221111211122221111111111111111111111111", "positions_angstrom": [[8.723, 8.834, 10.251], [10.096, 2.97, 6.292], [1.551, 9.805, 11.366], [10.276, 7.886, 8.415], [8.275, 9.634, 7.772], [0.673, 5.413, 7.534], [8.098, 4.418, 10.727], [6.567, 9.819, 5.627], [1.04, 6.334, 10.027], [3.144, 9.646, 11.611], [7.968, 6.648, 6.641], [6.407, 5.868, 13.203], [10.433, 0.871, 7.836], [6.603, 4.826, 8.633], [6.545, 7.147, 12.261], [10.237, 1.318, 6.282], [8.152, 6.732, 15.333], [2.796, 2.965, 15.631], [6.996, 1.449, 11.303], [1.513, 6.854, 11.513], [8.426, 7.992, 5.785], [5.394, 1.812, 11.162], [9.184, 7.725, 16.147], [3.906, 7.888, 8.191], [3.122, 6.999, 11.42], [9.047, 0.356, 5.657], [1.273, 0.52, 8.667], [5.052, 3.951, 6.811], [8.095, 9.594, 6.159], [8.754, 8.41, 8.724], [5.318, 4.246, 10.786], [4.018, 8.33, 11.23], [4.419, 2.871, 10.424], [2.573, 0.771, 6.128], [4.541, 2.48, 7.262], [5.128, 10.182, 6.292], [0.92, 8.374, 11.86], [1.454, 2.241, 10.978], [8.3, 9.411, 11.723], [9.353, 10.343, 12.476], [6.68, 5.055, 10.211], [7.827, 8.093, 12.551], [3.448, 6.314, 16.625], [2.93, 2.972, 11.126], [1.249, 5.805, 12.718], [2.347, 10.496, 7.563], [7.501, 2.306, 12.58], [4.578, 6.407, 8.042], [9.047, 3.219, 10.132], [10.39, 2.905, 11.106], [6.61, 6.563, 10.712], [8.036, 1.933, 10.09], [7.896, 7.128, 8.21], [5.435, 1.147, 6.974], [3.135, 2.264, 6.466], [9.962, 4.317, 7.254], [6.997, 10.356, 11.398], [4.354, 2.448, 8.869], [2.32, 7.533, 7.952], [6.473, 6.124, 6.284], [8.878, 5.3, 6.531], [1.109, 0.936, 5.447], [4.293, 8.473, 9.639], [0.96, 6.769, 8.427], [9.624, 3.639, 8.701], [4.681, 8.892, 7.177], [5.628, 5.337, 7.434], [1.607, 1.897, 9.407], [3.78, 10.468, 5.368], [1.286, 0.874, 11.888], [10.837, 3.896, 16.707], [1.148, 9.881, 9.79], [6.58, 6.057, 22.497], [7.835, 2.555, 24.078], [1.666, 5.881, 20.405], [6.543, 2.663, 20.31], [9.304, 6.059, 22.683], [6.581, 2.556, 22.496], [6.543, 0.806, 24.453], [7.065, 9.916, 17.105], [6.542, 7.812, 24.452], [2.703, 0.874, 20.529], [2.774, 7.649, 20.391], [8.087, 7.374, 20.464], [1.288, 4.308, 24.444], [10.42, 7.807, 22.971], [10.663, 4.301, 20.804], [8.62, 9.258, 16.113], [8.693, 6.99, 17.625], [4.041, 0.888, 18.94], [9.436, 0.736, 19.152], [7.838, 9.554, 24.078], [5.556, 2.235, 18.635], [4.056, 2.558, 22.692], [6.584, 9.552, 22.494], [10.418, 4.307, 22.97], [1.289, 0.807, 24.445], [10.801, 9.565, 18.768], [9.305, 9.556, 22.684], [7.797, 4.246, 19.839], [8.175, 1.299, 17.658], [5.168, 7.81, 22.982], [5.443, 7.9, 20.728], [8.985, 7.805, 24.501], [3.73, 4.307, 24.504], [2.956, 9.524, 18.807], [6.542, 4.31, 24.453], [10.799, 6.223, 18.95], [8.983, 4.307, 24.496], [2.58, 9.556, 24.078], [10.762, 7.961, 20.9], [1.288, 7.807, 24.445], [2.556, 2.355, 18.505], [4.12, 1.068, 13.864], [6.695, 5.91, 20.367], [2.677, 4.234, 20.426], [1.496, 2.656, 20.369], [1.331, 6.051, 22.488], [3.516, 0.586, 16.844], [2.582, 6.055, 24.077], [7.837, 6.057, 24.078], [0.739, 0.869, 16.373], [5.369, 0.745, 20.809], [7.895, 1.031, 20.411], [10.419, 0.808, 22.972], [4.053, 9.56, 22.692], [3.729, 0.808, 24.507], [4.054, 6.059, 22.691], [1.328, 2.555, 22.49], [8.985, 0.806, 24.5], [5.169, 0.808, 22.983], [10.664, 0.698, 20.837], [9.565, 7.85, 19.275], [1.649, 9.563, 20.429], [6.685, 9.655, 20.404], [5.17, 4.31, 22.981], [6.267, 8.145, 16.635], [4.191, 7.81, 18.925], [10.774, 7.866, 16.145], [1.33, 9.552, 22.49], [9.301, 2.556, 22.684], [2.582, 2.557, 24.076], [3.728, 7.807, 24.505], [7.287, 2.63, 16.389], [7.592, 4.52, 17.086], [10.514, 2.445, 18.834], [9.642, 1.823, 13.376], [4.356, 1.65, 15.46], [3.276, 6.06, 18.252], [3.688, 4.288, 13.339], [5.631, 3.169, 15.268], [6.137, 0.811, 16.044], [1.452, 2.479, 16.913], [5.276, 8.171, 12.202], [0.949, 3.149, 13.639], [3.431, 7.95, 16.74], [6.721, 6.335, 16.647], [9.556, 4.518, 18.412], [5.474, 4.316, 20.902], [5.539, 9.716, 18.694], [4.964, 5.825, 16.129], [5.987, 6.478, 18.579], [2.066, 4.572, 14.016], [2.381, 5.687, 15.587], [5.847, 3.855, 13.228], [1.704, 9.385, 16.849], [8.581, 2.531, 15.046], [8.177, 9.472, 18.945]]}, "notes_on_the_results": {"known_limit": "Where our DFT code holds a lanthanide's 4f shell in the core, it uses pslibrary's PAW files with an added f projector. That projector was set by agreement with VASP, so a repeat in VASP isn't wholly independent. "}, "run_times": ["melt and quench of 2 cells with the learned potential PET-MAD, 64 runs (168 atoms): 1,987 to 5,715 s each on 4 vCPUs (AMD EPYC, Intel Xeon).", "r²SCAN relaxation in our DFT code, 127 runs (168 atoms): 121 to 622 s each on 16 vCPUs (AMD EPYC, Intel Xeon).", "HSE06 single point in our DFT code, 4 runs (168 atoms): 424 to 1,151 s each on 16 vCPUs (AMD EPYC, Intel Xeon)."]}